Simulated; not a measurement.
{"formula": "Y5Fe2Zn", "space_group": "I4/mcm", "property": "altermagnetism and spin splitting", "method": {"name": "r²SCAN", "program": "dft", "known_error": "Its classing of a given order agreed with a second analysis for all 137 antiferromagnets in our tests, so it is as sure as the calculated order and structure."}, "notes": ["These values belong to the calculated collinear order, which may well not be the real one, and another order would have others.", "The remaining notes are on the crystal's structure and ground state.", "r²SCAN puts the magnetic metals Cr, Fe and Co too low in energy beside many of their compounds, so one that has been made can seem unstable, most of all where that element is among its competing phases.", "r²SCAN can give a metal moments that are too large, or that the real one lacks, and can choose the wrong order."], "caution": "The crystal's structure or ground state is in some doubt; see the notes after the results.", "values": {"is_altermagnet": false, "largest_spin_moment_within_a_sphere_μB": 2.55, "best_other_order_less_best_altermagnet_meV_per_magnetic_atom": -94}, "structure": {"cell": {"a": 7.406, "c": 14.617}, "sites": [["Y", "4c", 0, 0, 0], ["Y", "16l", 0.176, 0.676, 0.1421], ["Fe", "8h", 0.3911, 0.8911, 0], ["Zn", "4a", 0, 0, 0.25]], "relaxed_in": "r²SCAN", "starting_structure": "a calculated one from the Alexandria database"}, "ground_state": {"method": "r²SCAN", "program": "dft", "energy_above_hull_meV_per_atom": 91, "magnetic_order": "antiferromagnetic"}, "notes_on_the_results": {"notes": ["In the calculated order, spins are parallel out to 2.28 Å, and opposed in half of the Fe–Fe pairs at 4.25 Å and in all at 6.01 Å. The real crystal's pattern can be another.", "It isn't an altermagnet, since a translation takes one spin's atoms to the other's, which makes the two spins' bands the same at every k-point. Of the orders that were searched, the best altermagnet lies 94 meV per Fe higher. That compares the best order of each sort on the structure and k-points of the search's rougher runs, and so leaves out what each gains by relaxing.", "The remaining notes are on the crystal's structure and ground state.", "In its magnetic order, a distortion strains the crystal by up to 1.0% and shifts atoms by up to 0.01 Å, which is averaged out in the structure that is given."]}}